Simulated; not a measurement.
{"formula": "Ca3Cu9Ga2", "space_group": "Immm", "property": "orbital make-up of the electronic states", "method": {"name": "r²SCAN, with Löwdin's projections of the states", "program": "our DFT code", "known_error": "In our tests on 61 crystals, our DFT code and VASP agreed within 0.05 eV on a centre and 1 point on a share nine times in ten, but another choice of orbitals often changes a share by 10 to 60% of itself, and typically moves a centre by 0.1 eV, or by 0.3 for an early metal's d and 0.7 for a metal's p."}, "notes": ["Our DFT code projects the states on free atoms' orbitals, made orthogonal by Löwdin's method, and our own script averages over energy, so counts and shares are approximate.", "A shell's centre is the mean energy of the middle 80% of its filled states, over all its element's atoms, and its marks are the means around their 10% and 90% points. Its count includes its share of the bonds, so a formally empty shell has one too.", "Energies are from the Fermi level, and states are counted down to −12 eV, or −17 for Ga 4s and Ga 4p. A shell may have gaps between its marks, so its centre is a mean and needn't be a level. Weight in a distant band can pull a mark far out, and the centre too.", "Densities of states are of both spins, and are converged to about 5%, except beside narrow peaks and in dips. Those at the Fermi level are averaged over about 0.1 eV, so beside a steep edge they take in its tail.", "The rest of the states lies in shells that aren't named, such as most elements' outer s, or in no orbital, as between the atoms. Most metals' empty p shells aren't projected on, so their neighbours' counts and shares take in part of that weight.", "The empty d shell of Ca is projected on for the shares, and not for the counts.", "The d shell of Ca is wide enough to take in part of the neighbours' states, so its weight at the Fermi level can be too high."], "caution": "The crystal's structure or ground state is in some doubt; see the notes after the results.", "values": {"filled_shells": {"Cu 3d": {"electrons_per_atom": 9.8, "centre_eV": -3.14, "lower_mark_eV": -4.2, "upper_mark_eV": -2.1}, "Ga 4s": {"electrons_per_atom": 1.5, "centre_eV": -6.71, "lower_mark_eV": -8.9, "upper_mark_eV": -1.5}, "Ga 4p": {"electrons_per_atom": 3.1, "centre_eV": -3.01, "lower_mark_eV": -5.9, "upper_mark_eV": -0.3}}, "states_at_the_fermi_level_per_eV_per_atom": 0.41, "mean_states_per_eV_per_atom_in_ranges_from_the_fermi_level": {"−1.5 to 0 eV": 0.39, "−0.3 to 0 eV": 0.42, "0 to 0.3 eV": 0.37, "0 to 1.5 eV": 0.39}, "shares_at_the_fermi_level_percent": {"Ga 4p": 28, "Ca 3d": 18, "Cu 3d": 16, "Ga 4s": 2, "the rest": 37}, "states_at_the_fermi_level_per_eV_per_atom_of_its_element": {"Ca 3d": 0.35, "Cu 3d": 0.1, "Ga 4s": 0.05, "Ga 4p": 0.8}}, "structure": {"cell": {"a": 4.115, "b": 9.47, "c": 12.293}, "sites": [["Ca", "2a", 0, 0, 0], ["Ca", "4i", 0, 0, 0.3024], ["Cu", "2d", 0.5, 0, 0.5], ["Cu", "8l", 0, 0.2819, 0.1077], ["Cu", "8l", 0, 0.301, 0.3049], ["Ga", "4h", 0, 0.2246, 0.5]], "relaxed_in": "r²SCAN", "starting_structure": "a calculated one from the Alexandria database"}, "ground_state": {"method": "r²SCAN", "program": "our DFT code", "energy_above_hull_meV_per_atom": 74, "magnetic_order": "none"}, "notes_on_the_results": {"notes": ["Within 1.5 eV of the Fermi level the density of states, per eV and atom and averaged over about 0.1 eV, is highest (0.43) at the lower end of that range. Within 1.5 eV of the Fermi level it is lowest (0.36) at +0.30 eV.", "The remaining notes are on the crystal's structure and ground state.", "The crystal's relaxation moved far from the starting structure."]}, "run_times": {"this_property": ["Our DFT code, r²SCAN single point with density of states, 2 runs (14 atoms, 10×10×10 k-mesh, 17×17×17 k-mesh for the density of states): 3.2 to 3.4 min each on 16 vCPUs (Intel Xeon).", "Of these, the runs added for the analysis of the shells (methods run: r²SCAN) used 54 vCPU-minutes.", "Of these, the runs added for the analysis of the Fermi level (methods run: r²SCAN) used 51 vCPU-minutes.", "A calculation may also rest on runs that weren't added for it."]}}